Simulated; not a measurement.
{"formula": "Y3CuO6", "space_group": "P-1", "property": "Seebeck coefficient against doping and temperature", "of": {"carriers": "holes"}, "method": {"name": "Boltzmann equation at a constant relaxation time, on r²SCAN's bands with spin–orbit coupling", "program": "The DFT code and BoltzTraP2 26.3.1"}, "notes": ["BoltzTraP2 interpolated the bands from 586 k-points that symmetry leaves distinct, and misses further points near the edges by about 1 meV.", "Each mass is that of one parabolic band with as many holes and the same conductivity or Seebeck coefficient. Those are of the holes alone, and count the undoped crystal's own among them.", "While one sign of carrier conducts, the coefficient depends on how the relaxation time changes with energy, and not on its length. The second set of values has scattering in proportion to the density of states, which in doped crystals missed measurements by more, nearly always falling short, and sometimes had the wrong sign.", "Doping only moves the Fermi level in the static crystal's bands, which is crude at 10²¹ per cm³. Phonon drag and polarons are left out, and whether the crystal can be so doped or so heated isn't calculated.", "The remaining notes are on the crystal's structure and ground state.", "In our tests on oxides and fluorides of Cu or Ag that is beyond divalent, the gap in r²SCAN was typically 45 to 65% narrower than HSE06's, which may itself be too wide."], "caution": "Some of these results are doubtful; see the notes after them.", "structure": {"cell": {"a": 3.579, "b": 5.394, "c": 6.826, "alpha": 91.11, "beta": 102.29, "gamma": 91.53}, "sites": [["Y", "1a", 0, 0, 0], ["Y", "2i", 0.3908, 0.468, 0.73], ["Cu", "1b", 0, 0, 0.5], ["O", "2i", 0.1236, 0.8049, 0.302], ["O", "2i", 0.1499, 0.2904, 0.388], ["O", "2i", 0.4798, 0.7428, 0.9788]], "relaxed_in": "r²SCAN", "starting_structure": "a calculated one from the Open Quantum Materials Database"}, "values": {"net_doping_per_cm3": [1e+18, 1e+19, 1e+20, 1e+21], "seebeck_coefficient_microvolt_per_K": {"300 K": [698, 500, 301, 100], "600 K": [753, 554, 356, 160], "900 K": [437, 589, 400, 205]}, "seebeck_coefficient_with_scattering_by_density_of_states_microvolt_per_K": {"300 K": [698, 500, 301, 94], "600 K": [732, 533, 334, 127], "900 K": [280, 547, 362, 160]}, "seebeck_coefficient_by_axis_microvolt_per_K": {"best conducting": {"300 K": [696, 497, 298, 96], "600 K": [743, 544, 346, 146], "900 K": [455, 573, 383, 186]}, "second": {"300 K": [738, 540, 341, 140], "600 K": [813, 615, 417, 224], "900 K": [333, 649, 467, 273]}, "third": {"300 K": [752, 554, 360, 204], "600 K": [910, 712, 514, 311], "900 K": [399, 712, 529, 324]}}, "conductivity_over_relaxation_time_1e18_per_ohm_m_s": {"300 K": [0.017, 0.17, 1.7, 16], "600 K": [0.014, 0.14, 1.4, 12], "900 K": [0.019, 0.11, 1.0, 9.4]}, "conductivity_over_relaxation_time_by_axis_1e18_per_ohm_m_s": {"best conducting": {"300 K": [0.047, 0.47, 4.7, 43], "600 K": [0.037, 0.37, 3.7, 32], "900 K": [0.047, 0.27, 2.6, 23]}, "second": {"300 K": [0.0026, 0.026, 0.27, 3.2], "600 K": [0.0032, 0.032, 0.32, 3.5], "900 K": [0.0069, 0.033, 0.33, 3.4]}, "third": {"300 K": [0.00051, 0.0051, 0.052, 0.63], "600 K": [0.0011, 0.011, 0.11, 1.4], "900 K": [0.0035, 0.017, 0.17, 1.8]}}, "undoped_seebeck_coefficient_microvolt_per_K": {"600 K": 188, "900 K": 105}, "undoped_seebeck_coefficient_with_scattering_by_density_of_states_microvolt_per_K": {"600 K": -113, "900 K": -78}, "undoped_seebeck_coefficient_by_axis_microvolt_per_K": {"best conducting": {"600 K": 292, "900 K": 142}, "second": {"600 K": -237, "900 K": -63}, "third": {"600 K": -440, "900 K": 1}}, "undoped_conductivity_over_relaxation_time_1e18_per_ohm_m_s": {"600 K": 0.00028, "900 K": 0.016}, "undoped_conductivity_over_relaxation_time_by_axis_1e18_per_ohm_m_s": {"best conducting": {"600 K": 0.00068, "900 K": 0.037}, "second": {"600 K": 9.8e-05, "900 K": 0.0064}, "third": {"600 K": 4.8e-05, "900 K": 0.0032}}, "undoped_carriers_of_each_sign_per_cm3": {"600 K": 1.2e+16, "900 K": 8.3e+17}, "fermi_level_below_the_valence_band_top_eV": {"300 K": [-0.16, -0.1, -0.04, 0.05], "600 K": [-0.36, -0.24, -0.12, 0.02], "900 K": [-0.55, -0.4, -0.23, -0.03]}, "conductivity_mass_in_electron_masses": {"300 K": [1.7, 1.7, 1.7, 1.8], "600 K": [2.0, 2.0, 2.1, 2.3], "900 K": [2.7, 2.7, 2.7, 3.0]}, "seebeck_mass_in_electron_masses": {"300 K": [4.9, 4.9, 4.8, 3.6], "600 K": [3.7, 3.7, 3.7, 3.3], "900 K": [3.5, 3.5, 3.5, 3.3]}, "highest_power_factor_over_relaxation_time_1e10_W_per_m_K2_s": {"300 K": 21, "600 K": 32, "900 K": 39}, "doping_at_that_power_factor_per_cm3": {"300 K": 4e+20, "600 K": 8e+20, "900 K": 1e+21}, "seebeck_coefficient_at_that_power_factor_microvolt_per_K": {"300 K": 180, "600 K": 182, "900 K": 205}, "gap_of_these_bands_eV": 1.13}, "ground_state": {"method": "r²SCAN", "program": "dft", "energy_above_hull_meV_per_atom": 20, "magnetic_order": "none"}, "notes_on_the_results": {"notes": ["The undoped crystal's own electrons and holes change the coefficient by 10 μV/K or more up to 10¹⁸ per cm³ at 900 K, and the second set's often at heavier doping and lower temperature too. Those values hang on the gap, and on giving electrons and holes the same relaxation time. r²SCAN usually makes a gap too narrow. HSE06 gives these bands a gap of 2.26 eV.", "The bands have a gap of 1.13 eV, against a gap of 1.13 eV without spin–orbit coupling.", "Within 0.3 eV of their top, the valence bands have maxima at Γ (one valley), at a point near k = (0.33, 0.03, −0.6) (2 valleys, 0.20 eV lower) and at a point near k = (0.17, 0.11, 0.2) (2 valleys, 0.20 eV lower). Here k is in the reciprocal axes of the conventional cell. Valleys with a barrier of under 15 meV between them count as one.", "The undoped values hang on the gap, and the coefficient above all on the assumption that electrons and holes have the same relaxation time. At 600 and 900 K the two sets disagree even in its sign, so the bands alone don't settle it. At 600 K they hold only for a perfect crystal, since a real one's defects can outnumber so few carriers. At 600 K the coefficient can be tens of μV/K off, since the sums count no state over 18 kT from the Fermi level. At 300 K the gap is too wide for the sums to give them.", "The values without an axis are for grains of all orientations side by side. In so low a symmetry the axes are the conductivity's principal ones, which are found anew at each doping and temperature. It can conduct under 5% as well along the third as it does at best, so the coefficient there is of little use, and a few carriers of the other sign can set it.", "The highest power factor is sought among the dopings of 10¹⁷ to 10²¹ per cm³ that give the coefficient the carriers' own sign, and leave the Fermi level within 0.5 eV of the gap. At 900 K it is still rising at one of those limits."], "on_the_method": {"known_error": "In our only tests with gaps over 1 eV in r²SCAN, on three oxides and TiCoSb, whose gaps reach 2.2 eV, it fell short of all 14 measured coefficients, typically by a third."}}, "run_times": {"this_property": ["r²SCAN+SOC single point with band energies, 3 runs (10 atoms, 84 k-points): from 27 s (bands at 166 k-points) to 31 s (bands at 303 k-points) on 16 vCPUs (AMD EPYC), summing to 85 s.", "BoltzTraP2, band interpolation and Boltzmann transport (10 atoms, 9 bands, 586 irreducible k-points): 16 s on 4 vCPUs (AMD EPYC).", "BoltzTraP2, band interpolation and search for valleys (10 atoms, 9 bands, 586 irreducible k-points): 7 s on 4 vCPUs (Intel Xeon).", "Together these used 24 vCPU-minutes."]}}